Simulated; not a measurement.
{"formula": "Y3Ag3Ga8", "space_group": "Immm", "property": "surface energy and work function", "of": {"face": "(1 2 3)", "termination": "Ga, with Ga at 0.11 Å and YAgGa at 0.44 Å beneath it as cut"}, "method": {"name": "r²SCAN on a slab", "program": "dft", "known_error": "In our r²SCAN tests, work functions were 0.2 eV too low on average and up to 0.7 (37 faces of 16 crystals), and five elements' mean surface energies within 21% of measurement; compounds' are untested."}, "notes": ["The surface stress is rough: in our test on one face of a metal, it went from 0.8 to 1.9 N/m with the mesh and the thickness.", "The slab is bare and stoichiometric. A learned potential (PET-OMat) chose its cut and starting positions, from which r²SCAN relaxed it. A reconstruction may have been missed, and no other thickness was tried."], "values": {"surface_energy_J_per_m2": 1.03, "work_function_eV": 4.2, "tensile_surface_stress_averaged_over_directions_N_per_m": 1.8, "outer_atoms_move_out_from_slab_middle_A": {"Ga": 0.02}}, "structure": {"cell": {"a": 4.278, "b": 9.511, "c": 12.927}, "sites": [["Y", "2a", 0, 0, 0], ["Y", "4i", 0, 0, 0.3011], ["Ag", "2d", 0.5, 0, 0.5], ["Ag", "4h", 0, 0.1977, 0.5], ["Ga", "8l", 0, 0.2808, 0.143], ["Ga", "8l", 0, 0.3692, 0.3407]], "relaxed_in": "r²SCAN", "starting_structure": "a calculated one from the Materials Project", "slab": {"atoms": 70, "thickness_A": 12.8, "surface_cell": {"a": 8.3, "b": 12.79, "gamma": 104.7}}}, "ground_state": {"method": "r²SCAN", "program": "dft", "energy_above_hull_meV_per_atom": 1, "magnetic_order": "none"}, "notes_on_the_results": {"notes": ["The cut breaks 15.6 Y–Ga (3.07 to 3.36 Å), 7.8 Ag–Ga (2.63 to 2.83 Å), 5.8 Ga–Ga (2.58 to 2.69 Å), 5.8 Y–Ag (3.19 to 3.58 Å) and 1.9 Ag–Ag (2.85 Å) bonds per nm², for the two new faces together."]}, "run_times": {"this_property": ["The learned potential PET-OMat, first guess at the structure, which DFT may not use (14 atoms): 10 s on 4 vCPUs (AMD EPYC).", "The learned potential PET-OMat, screening and relaxations of candidate slabs, 3 runs (at most 112 atoms): from 32 s (1 face) to 4.2 min (13 faces) on 16 vCPUs, summing to 5.9 min.", "r²SCAN relaxation in a fixed cell, 2 runs (70 atoms, cell with vacuum): 6 s (12 k-points, 6 steps) and 7 s (15 k-points, 5 steps) on one H100 GPU.", "r²SCAN relaxation in a fixed cell, 2 runs (cell with vacuum, 6 steps): 56 s (28 atoms, 45 k-points) and 3.2 min (56 atoms, 25 k-points) on 16 vCPUs (AMD EPYC).", "r²SCAN single point, 5 runs: from 91 s (28 atoms, 91 k-points, cell with vacuum) to 3.3 min (56 atoms, 49 k-points, cell with vacuum) on 16 vCPUs (AMD EPYC), summing to 10 min.", "r²SCAN single point, 3 runs: from 2.6 min (14 atoms, 910 k-points) to 4.5 min (70 atoms, 30 k-points, cell with vacuum) on 4 vCPUs (Intel Xeon), summing to 11 min.", "Together these used 6.1 vCPU-hours and 12 s of an H100.", "These runs were for 4 cuts of its faces together."]}}